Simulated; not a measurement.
{"series": "on hydroxylated wurtzite ZnO(0001), with 5.6 bridging OH per nm²: first ZnL₂ binds at O–H and loses L as HL; and in this step H₂O replaces the grafted group's L with OH, releasing HL", "what_changes": "the ligand L", "about": "These values are gathered from the members' own records, and the series may have further members that aren't given here. A pair of members is compared in the methods that have both. The methods disagree on it if two put it in opposite orders, each by more than any stated margin, and it's otherwise too close to tell if one is within that margin. Signs are counted likewise. A percentage is null where the mean size is within the margin. Agreement between methods doesn't show that they're right.", "quantities": [{"quantity": "the barrier from the lowest earlier minimum on the surface to the saddle, in eV", "methods_and_checks": ["Plane-wave PAW DFT on slabs in the DFT code, with no zero-point terms. A learned potential proposed the structures, r²SCAN+rVV10 converged them, and any other method is a single point on those. This sort of step missed our check against measurements. Against 4 measured apparent activation energies, of silanes with silica's OH and of water with Al–CH₃, with zero-point terms added, r²SCAN+rVV10 was off by 0.27 eV on average (31% of their mean size), and too low in 2. On the same structures the error was 0.26 eV (30%) in HSE06-D3(BJ), 0.28 eV (33%) in rev-vdW-DF2, 0.48 eV (56%) in RPBE. Of 5 differences over 0.3 eV between those cases, r²SCAN+rVV10 had the right sign in 3, and was off by 0.45 eV (55%) on average. One reference was measured in supercritical CO₂, and one is our slope through two measured rates. No barrier of a metal precursor, or on a nitride, was checked. As a rough test of energies, one molecule's ligand exchanges in r²SCAN+rVV10 released this share of a whole cycle's measured heat, which includes the film's condensation: 72% for Al₂O₃. RPBE has no dispersion term, so can put a state that dispersion binds, as it does a large adsorbed molecule, far too high. The methods' agreement is therefore also counted without it."], "members": [{"member": "Et", "note": "Its own record lists a doubt. It counts from the gas bound at another site.", "r²SCAN+rVV10": 1.07, "HSE06-D3(BJ)": 1.13, "rev-vdW-DF2": 1.07, "RPBE": 1.28, "ωB97M-V": 1.19}, {"member": "Me", "r²SCAN+rVV10": 0.99, "HSE06-D3(BJ)": 1.04, "rev-vdW-DF2": 0.97, "RPBE": 1.06, "ωB97M-V": 1.12}], "agreement": {"margin": 0.03, "all methods but RPBE": {"on_each_member's_sign": {"agree": 2, "disagree": 0}, "on_each_pair's_order": {"agree": 1, "disagree": 0}}, "all methods": {"on_each_member's_sign": {"agree": 2, "disagree": 0}, "on_each_pair's_order": {"agree": 1, "disagree": 0}}, "HSE06-D3(BJ) against r²SCAN+rVV10": {"on_each_member's_sign": {"agree": 2, "disagree": 0}, "on_each_pair's_order": {"agree": 1, "disagree": 0}, "mean_difference": 0.055, "mean_absolute_difference_as_percent_of_the_mean_size": 5.3, "mean_absolute_difference_in_changes_between_members_as_percent_of_their_mean_size": 12.5}, "rev-vdW-DF2 against r²SCAN+rVV10": {"on_each_member's_sign": {"agree": 2, "disagree": 0}, "on_each_pair's_order": {"agree": 1, "disagree": 0}, "mean_difference": -0.01, "mean_absolute_difference_as_percent_of_the_mean_size": 1.0, "mean_absolute_difference_in_changes_between_members_as_percent_of_their_mean_size": 25.0}, "ωB97M-V against r²SCAN+rVV10": {"on_each_member's_sign": {"agree": 2, "disagree": 0}, "on_each_pair's_order": {"agree": 1, "disagree": 0}, "mean_difference": 0.125, "mean_absolute_difference_as_percent_of_the_mean_size": 12.1, "mean_absolute_difference_in_changes_between_members_as_percent_of_their_mean_size": 12.5}, "RPBE against r²SCAN+rVV10": {"on_each_member's_sign": {"agree": 2, "disagree": 0}, "on_each_pair's_order": {"agree": 1, "disagree": 0}, "mean_difference": 0.14, "mean_absolute_difference_as_percent_of_the_mean_size": 13.6, "mean_absolute_difference_in_changes_between_members_as_percent_of_their_mean_size": 175.0}}}, {"quantity": "the largest rise on the whole way from the reactants to the products, any desorption included, in eV", "methods_and_checks": ["Plane-wave PAW DFT on slabs in the DFT code, with no zero-point terms. A learned potential proposed the structures, r²SCAN+rVV10 converged them, and any other method is a single point on those. This sort of step missed our check against measurements. Against 4 measured apparent activation energies, of silanes with silica's OH and of water with Al–CH₃, with zero-point terms added, r²SCAN+rVV10 was off by 0.27 eV on average (31% of their mean size), and too low in 2. On the same structures the error was 0.26 eV (30%) in HSE06-D3(BJ), 0.28 eV (33%) in rev-vdW-DF2, 0.48 eV (56%) in RPBE. Of 5 differences over 0.3 eV between those cases, r²SCAN+rVV10 had the right sign in 3, and was off by 0.45 eV (55%) on average. One reference was measured in supercritical CO₂, and one is our slope through two measured rates. No barrier of a metal precursor, or on a nitride, was checked. As a rough test of energies, one molecule's ligand exchanges in r²SCAN+rVV10 released this share of a whole cycle's measured heat, which includes the film's condensation: 72% for Al₂O₃. RPBE has no dispersion term, so can put a state that dispersion binds, as it does a large adsorbed molecule, far too high. The methods' agreement is therefore also counted without it."], "members": [{"member": "Et", "note": "Its own record lists a doubt. It counts from the gas bound at another site.", "r²SCAN+rVV10": 1.07, "HSE06-D3(BJ)": 1.13, "rev-vdW-DF2": 1.07, "RPBE": 1.28, "ωB97M-V": 1.19}, {"member": "Me", "r²SCAN+rVV10": 0.99, "HSE06-D3(BJ)": 1.04, "rev-vdW-DF2": 0.97, "RPBE": 1.06, "ωB97M-V": 1.12}], "agreement": {"margin": 0.03, "all methods but RPBE": {"on_each_member's_sign": {"agree": 2, "disagree": 0}, "on_each_pair's_order": {"agree": 1, "disagree": 0}}, "all methods": {"on_each_member's_sign": {"agree": 2, "disagree": 0}, "on_each_pair's_order": {"agree": 1, "disagree": 0}}, "HSE06-D3(BJ) against r²SCAN+rVV10": {"on_each_member's_sign": {"agree": 2, "disagree": 0}, "on_each_pair's_order": {"agree": 1, "disagree": 0}, "mean_difference": 0.055, "mean_absolute_difference_as_percent_of_the_mean_size": 5.3, "mean_absolute_difference_in_changes_between_members_as_percent_of_their_mean_size": 12.5}, "rev-vdW-DF2 against r²SCAN+rVV10": {"on_each_member's_sign": {"agree": 2, "disagree": 0}, "on_each_pair's_order": {"agree": 1, "disagree": 0}, "mean_difference": -0.01, "mean_absolute_difference_as_percent_of_the_mean_size": 1.0, "mean_absolute_difference_in_changes_between_members_as_percent_of_their_mean_size": 25.0}, "ωB97M-V against r²SCAN+rVV10": {"on_each_member's_sign": {"agree": 2, "disagree": 0}, "on_each_pair's_order": {"agree": 1, "disagree": 0}, "mean_difference": 0.125, "mean_absolute_difference_as_percent_of_the_mean_size": 12.1, "mean_absolute_difference_in_changes_between_members_as_percent_of_their_mean_size": 12.5}, "RPBE against r²SCAN+rVV10": {"on_each_member's_sign": {"agree": 2, "disagree": 0}, "on_each_pair's_order": {"agree": 1, "disagree": 0}, "mean_difference": 0.14, "mean_absolute_difference_as_percent_of_the_mean_size": 13.6, "mean_absolute_difference_in_changes_between_members_as_percent_of_their_mean_size": 175.0}}}, {"quantity": "the saddle's energy from the gas, in eV", "methods_and_checks": ["Plane-wave PAW DFT on slabs in the DFT code, with no zero-point terms. A learned potential proposed the structures, r²SCAN+rVV10 converged them, and any other method is a single point on those. This sort of step missed our check against measurements. Against 4 measured apparent activation energies, of silanes with silica's OH and of water with Al–CH₃, with zero-point terms added, r²SCAN+rVV10 was off by 0.27 eV on average (31% of their mean size), and too low in 2. On the same structures the error was 0.26 eV (30%) in HSE06-D3(BJ), 0.28 eV (33%) in rev-vdW-DF2, 0.48 eV (56%) in RPBE. Of 5 differences over 0.3 eV between those cases, r²SCAN+rVV10 had the right sign in 3, and was off by 0.45 eV (55%) on average. One reference was measured in supercritical CO₂, and one is our slope through two measured rates. No barrier of a metal precursor, or on a nitride, was checked. As a rough test of energies, one molecule's ligand exchanges in r²SCAN+rVV10 released this share of a whole cycle's measured heat, which includes the film's condensation: 72% for Al₂O₃. RPBE has no dispersion term, so can put a state that dispersion binds, as it does a large adsorbed molecule, far too high. The methods' agreement is therefore also counted without it."], "members": [{"member": "Et", "note": "Its own record lists a doubt.", "r²SCAN+rVV10": -0.17, "HSE06-D3(BJ)": -0.06, "rev-vdW-DF2": -0.05, "RPBE": 0.52, "ωB97M-V": 0.06}, {"member": "Me", "r²SCAN+rVV10": -0.2, "HSE06-D3(BJ)": -0.11, "rev-vdW-DF2": -0.06, "RPBE": 0.5, "ωB97M-V": 0.07}], "agreement": {"margin": 0.03, "all methods but RPBE": {"on_each_member's_sign": {"agree": 0, "disagree": 2}, "on_each_pair's_order": {"agree": 0, "disagree": 0, "too_close_to_tell": 1}}, "all methods": {"on_each_member's_sign": {"agree": 0, "disagree": 2}, "on_each_pair's_order": {"agree": 0, "disagree": 0, "too_close_to_tell": 1}}, "HSE06-D3(BJ) against r²SCAN+rVV10": {"on_each_member's_sign": {"agree": 2, "disagree": 0}, "on_each_pair's_order": {"agree": 0, "disagree": 0, "too_close_to_tell": 1}, "mean_difference": 0.1, "mean_absolute_difference_as_percent_of_the_mean_size": 54.1, "mean_absolute_difference_in_changes_between_members_as_percent_of_their_mean_size": null}, "rev-vdW-DF2 against r²SCAN+rVV10": {"on_each_member's_sign": {"agree": 2, "disagree": 0}, "on_each_pair's_order": {"agree": 0, "disagree": 0, "too_close_to_tell": 1}, "mean_difference": 0.13, "mean_absolute_difference_as_percent_of_the_mean_size": 70.3, "mean_absolute_difference_in_changes_between_members_as_percent_of_their_mean_size": null}, "ωB97M-V against r²SCAN+rVV10": {"on_each_member's_sign": {"agree": 0, "disagree": 2}, "on_each_pair's_order": {"agree": 0, "disagree": 0, "too_close_to_tell": 1}, "mean_difference": 0.25, "mean_absolute_difference_as_percent_of_the_mean_size": 135.1, "mean_absolute_difference_in_changes_between_members_as_percent_of_their_mean_size": null}, "RPBE against r²SCAN+rVV10": {"on_each_member's_sign": {"agree": 0, "disagree": 2}, "on_each_pair's_order": {"agree": 0, "disagree": 0, "too_close_to_tell": 1}, "mean_difference": 0.695, "mean_absolute_difference_as_percent_of_the_mean_size": 375.7, "mean_absolute_difference_in_changes_between_members_as_percent_of_their_mean_size": null}}}, {"quantity": "the adsorption energy, in eV", "methods_and_checks": ["Plane-wave PAW DFT on slabs in the DFT code, with no zero-point terms. A learned potential proposed the structures, r²SCAN+rVV10 converged them, and any other method is a single point on those. This sort of step missed our check against measurements. Against 4 measured apparent activation energies, of silanes with silica's OH and of water with Al–CH₃, with zero-point terms added, r²SCAN+rVV10 was off by 0.27 eV on average (31% of their mean size), and too low in 2. On the same structures the error was 0.26 eV (30%) in HSE06-D3(BJ), 0.28 eV (33%) in rev-vdW-DF2, 0.48 eV (56%) in RPBE. Of 5 differences over 0.3 eV between those cases, r²SCAN+rVV10 had the right sign in 3, and was off by 0.45 eV (55%) on average. One reference was measured in supercritical CO₂, and one is our slope through two measured rates. No barrier of a metal precursor, or on a nitride, was checked. As a rough test of energies, one molecule's ligand exchanges in r²SCAN+rVV10 released this share of a whole cycle's measured heat, which includes the film's condensation: 72% for Al₂O₃. RPBE has no dispersion term, so can put a state that dispersion binds, as it does a large adsorbed molecule, far too high. The methods' agreement is therefore also counted without it."], "members": [{"member": "Et", "note": "Its own record lists a doubt. In its adsorbed state a bond of the surface's own has already changed.", "r²SCAN+rVV10": -1.24, "HSE06-D3(BJ)": -1.18, "rev-vdW-DF2": -1.12, "RPBE": -0.76, "ωB97M-V": -1.13}, {"member": "Me", "note": "In its adsorbed state a bond of the surface's own has already changed.", "r²SCAN+rVV10": -1.19, "HSE06-D3(BJ)": -1.16, "rev-vdW-DF2": -1.03, "RPBE": -0.56, "ωB97M-V": -1.06}], "agreement": {"margin": 0.03, "all methods but RPBE": {"on_each_member's_sign": {"agree": 2, "disagree": 0}, "on_each_pair's_order": {"agree": 0, "disagree": 0, "too_close_to_tell": 1}}, "all methods": {"on_each_member's_sign": {"agree": 2, "disagree": 0}, "on_each_pair's_order": {"agree": 0, "disagree": 0, "too_close_to_tell": 1}}, "HSE06-D3(BJ) against r²SCAN+rVV10": {"on_each_member's_sign": {"agree": 2, "disagree": 0}, "on_each_pair's_order": {"agree": 0, "disagree": 0, "too_close_to_tell": 1}, "mean_difference": 0.045, "mean_absolute_difference_as_percent_of_the_mean_size": 3.7, "mean_absolute_difference_in_changes_between_members_as_percent_of_their_mean_size": 60.0}, "rev-vdW-DF2 against r²SCAN+rVV10": {"on_each_member's_sign": {"agree": 2, "disagree": 0}, "on_each_pair's_order": {"agree": 1, "disagree": 0}, "mean_difference": 0.14, "mean_absolute_difference_as_percent_of_the_mean_size": 11.5, "mean_absolute_difference_in_changes_between_members_as_percent_of_their_mean_size": 80.0}, "ωB97M-V against r²SCAN+rVV10": {"on_each_member's_sign": {"agree": 2, "disagree": 0}, "on_each_pair's_order": {"agree": 1, "disagree": 0}, "mean_difference": 0.12, "mean_absolute_difference_as_percent_of_the_mean_size": 9.9, "mean_absolute_difference_in_changes_between_members_as_percent_of_their_mean_size": 40.0}, "RPBE against r²SCAN+rVV10": {"on_each_member's_sign": {"agree": 2, "disagree": 0}, "on_each_pair's_order": {"agree": 1, "disagree": 0}, "mean_difference": 0.555, "mean_absolute_difference_as_percent_of_the_mean_size": 45.7, "mean_absolute_difference_in_changes_between_members_as_percent_of_their_mean_size": 300.0}}}, {"quantity": "the reaction energy, in eV", "methods_and_checks": ["Plane-wave PAW DFT on slabs in the DFT code, with no zero-point terms. A learned potential proposed the structures, r²SCAN+rVV10 converged them, and any other method is a single point on those. This sort of step missed our check against measurements. Against 4 measured apparent activation energies, of silanes with silica's OH and of water with Al–CH₃, with zero-point terms added, r²SCAN+rVV10 was off by 0.27 eV on average (31% of their mean size), and too low in 2. On the same structures the error was 0.26 eV (30%) in HSE06-D3(BJ), 0.28 eV (33%) in rev-vdW-DF2, 0.48 eV (56%) in RPBE. Of 5 differences over 0.3 eV between those cases, r²SCAN+rVV10 had the right sign in 3, and was off by 0.45 eV (55%) on average. One reference was measured in supercritical CO₂, and one is our slope through two measured rates. No barrier of a metal precursor, or on a nitride, was checked. As a rough test of energies, one molecule's ligand exchanges in r²SCAN+rVV10 released this share of a whole cycle's measured heat, which includes the film's condensation: 72% for Al₂O₃. RPBE has no dispersion term, so can put a state that dispersion binds, as it does a large adsorbed molecule, far too high. The methods' agreement is therefore also counted without it."], "members": [{"member": "Et", "note": "Its own record lists a doubt.", "r²SCAN+rVV10": -1.0, "HSE06-D3(BJ)": -0.9, "rev-vdW-DF2": -0.9, "RPBE": -0.9, "ωB97M-V": -0.95}, {"member": "Me", "r²SCAN+rVV10": -1.05, "HSE06-D3(BJ)": -0.95, "rev-vdW-DF2": -0.92, "RPBE": -0.64, "ωB97M-V": -0.93}], "agreement": {"margin": 0.03, "all methods but RPBE": {"on_each_member's_sign": {"agree": 2, "disagree": 0}, "on_each_pair's_order": {"agree": 0, "disagree": 0, "too_close_to_tell": 1}}, "all methods": {"on_each_member's_sign": {"agree": 2, "disagree": 0}, "on_each_pair's_order": {"agree": 0, "disagree": 1}}, "HSE06-D3(BJ) against r²SCAN+rVV10": {"on_each_member's_sign": {"agree": 2, "disagree": 0}, "on_each_pair's_order": {"agree": 1, "disagree": 0}, "mean_difference": 0.1, "mean_absolute_difference_as_percent_of_the_mean_size": 9.8, "mean_absolute_difference_in_changes_between_members_as_percent_of_their_mean_size": 0.0}, "rev-vdW-DF2 against r²SCAN+rVV10": {"on_each_member's_sign": {"agree": 2, "disagree": 0}, "on_each_pair's_order": {"agree": 0, "disagree": 0, "too_close_to_tell": 1}, "mean_difference": 0.115, "mean_absolute_difference_as_percent_of_the_mean_size": 11.2, "mean_absolute_difference_in_changes_between_members_as_percent_of_their_mean_size": 60.0}, "ωB97M-V against r²SCAN+rVV10": {"on_each_member's_sign": {"agree": 2, "disagree": 0}, "on_each_pair's_order": {"agree": 0, "disagree": 0, "too_close_to_tell": 1}, "mean_difference": 0.085, "mean_absolute_difference_as_percent_of_the_mean_size": 8.3, "mean_absolute_difference_in_changes_between_members_as_percent_of_their_mean_size": 140.0}, "RPBE against r²SCAN+rVV10": {"on_each_member's_sign": {"agree": 2, "disagree": 0}, "on_each_pair's_order": {"agree": 0, "disagree": 1}, "mean_difference": 0.255, "mean_absolute_difference_as_percent_of_the_mean_size": 24.9, "mean_absolute_difference_in_changes_between_members_as_percent_of_their_mean_size": 620.0}}}]}